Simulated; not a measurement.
{"formula": "Ag2CuF6", "space_group": "P2_1/c", "property": "infrared spectrum", "method": {"name": "PBEsol+U (U = 5 eV on Ag and 7 eV on Cu), from the harmonic vibrations at Γ and the Born charges", "program": "dft", "known_error": "In our tests of r²SCAN on 200 measured infrared and Raman lines of 41 crystals, half of the frequencies were within 1.6% and nine in ten within 7%, soft ones worst, but no intensity was compared with a measurement; none of those tests was on a magnet or was in PBEsol+U."}, "notes": ["By symmetry, the optical modes are 12Ag + 12Bg, seen in Raman spectra alone; and 14Au + 13Bu, seen in infrared spectra alone.", "Only a few kinds of bond are examined in naming a mode's motion, so it may also stretch others.", "The lines are at their harmonic, transverse frequencies. Stability away from Γ wasn't calculated. Intensities are areas, averaged over directions and for a mole of the formula as it's written. A relative one has the largest as 100, and is null where symmetry forbids the line. Brackets give the direction of the field that is absorbed. Only the main shares of the kinetic energy are given.", "The remaining notes are on the crystal's structure and ground state.", "r²SCAN can choose the wrong magnetic order, or give one to a crystal that really has none."], "caution": "Some of these results are doubtful; see the notes after them.", "structure": {"cell": {"a": 4.849, "b": 4.848, "c": 11.042, "beta": 109.87}, "sites": [["Ag", "4e", 0.3325, 0.0141, 0.3348], ["Cu", "2a", 0, 0, 0], ["F", "4e", 0.0706, 0.6859, 0.3617], ["F", "4e", 0.2589, 0.2167, 0.4921], ["F", "4e", 0.3548, 0.6761, 0.6616]], "relaxed_in": "r²SCAN", "starting_structure": "a calculated one from the Open Quantum Materials Database"}, "values": {"infrared_active_lines": 27, "strongest_line_cm-1": 452, "its_intensity_km_per_mol": 538, "total_intensity_km_per_mol": 2095, "highest_polar_longitudinal_frequency_cm-1": 529, "lines": [{"frequency_cm-1": 60, "symmetry": "Bg", "relative_intensity": null, "raman_active": true, "kinetic_energy": "Ag 78%, F 22%"}, {"frequency_cm-1": 64, "symmetry": "Ag", "relative_intensity": null, "raman_active": true, "kinetic_energy": "Ag 63%, F 37%"}, {"frequency_cm-1": 66, "symmetry": "Bu (⊥ b)", "relative_intensity": 0, "raman_active": false, "kinetic_energy": "Ag 36%, Cu 32%, F 31%"}, {"frequency_cm-1": 66, "symmetry": "Ag", "relative_intensity": null, "raman_active": true, "kinetic_energy": "F 78%, Ag 22%"}, {"frequency_cm-1": 67, "symmetry": "Au (∥ b)", "relative_intensity": 0, "raman_active": false, "kinetic_energy": "Ag 37%, Cu 35%, F 28%"}, {"frequency_cm-1": 90, "symmetry": "Bg", "relative_intensity": null, "raman_active": true, "kinetic_energy": "F 63%, Ag 37%"}, {"frequency_cm-1": 96, "symmetry": "Au (∥ b)", "relative_intensity": 3, "raman_active": false, "kinetic_energy": "Ag 71%, F 16%"}, {"frequency_cm-1": 107, "symmetry": "Au (∥ b)", "relative_intensity": 0, "raman_active": false, "kinetic_energy": "F 81%"}, {"frequency_cm-1": 111, "symmetry": "Ag", "relative_intensity": null, "raman_active": true, "kinetic_energy": "Ag 81%, F 19%"}, {"frequency_cm-1": 112, "symmetry": "Bg", "relative_intensity": null, "raman_active": true, "kinetic_energy": "Ag 63%, F 37%"}, {"frequency_cm-1": 114, "symmetry": "Bu (⊥ b)", "relative_intensity": 0, "raman_active": false, "kinetic_energy": "Cu 60%, F 20%, Ag 20%"}, {"frequency_cm-1": 121, "symmetry": "Au (∥ b)", "relative_intensity": 0, "raman_active": false, "kinetic_energy": "F 46%, Cu 40%"}, {"frequency_cm-1": 131, "symmetry": "Bg", "relative_intensity": null, "raman_active": true, "kinetic_energy": "Ag 52%, F 48%"}, {"frequency_cm-1": 132, "symmetry": "Bu (⊥ b)", "relative_intensity": 12, "raman_active": false, "kinetic_energy": "F 61%, Ag 32%"}, {"frequency_cm-1": 133, "symmetry": "Ag", "relative_intensity": null, "raman_active": true, "kinetic_energy": "F 70%, Ag 30%"}, {"frequency_cm-1": 141, "symmetry": "Au (∥ b)", "relative_intensity": 0, "raman_active": false, "kinetic_energy": "F 40%, Ag 30%, Cu 30%"}, {"frequency_cm-1": 151, "symmetry": "Ag", "relative_intensity": null, "raman_active": true, "kinetic_energy": "Ag 51%, F 49%"}, {"frequency_cm-1": 152, "symmetry": "Bg", "relative_intensity": null, "raman_active": true, "kinetic_energy": "F 83%, Ag 17%"}, {"frequency_cm-1": 156, "symmetry": "Bu (⊥ b)", "relative_intensity": 5, "raman_active": false, "kinetic_energy": "F 79%"}, {"frequency_cm-1": 165, "symmetry": "Au (∥ b)", "relative_intensity": 0, "raman_active": false, "kinetic_energy": "F 79%, Ag 20%"}, {"frequency_cm-1": 165, "symmetry": "Bu (⊥ b)", "relative_intensity": 2, "raman_active": false, "kinetic_energy": "F 75%, Ag 18%"}, {"frequency_cm-1": 178, "symmetry": "Bu (⊥ b)", "relative_intensity": 6, "raman_active": false, "kinetic_energy": "F 45%, Cu 40%, Ag 15%"}, {"frequency_cm-1": 182, "symmetry": "Au (∥ b)", "relative_intensity": 7, "raman_active": false, "kinetic_energy": "F 42%, Cu 41%, Ag 18%"}, {"frequency_cm-1": 182, "symmetry": "Bg", "relative_intensity": null, "raman_active": true, "kinetic_energy": "F 99%"}, {"frequency_cm-1": 193, "symmetry": "Ag", "relative_intensity": null, "raman_active": true, "kinetic_energy": "F 95%"}, {"frequency_cm-1": 207, "symmetry": "Au (∥ b)", "relative_intensity": 0, "raman_active": false, "kinetic_energy": "F 66%, Cu 30%"}, {"frequency_cm-1": 208, "symmetry": "Bu (⊥ b)", "relative_intensity": 8, "raman_active": false, "kinetic_energy": "F 69%, Cu 27%"}, {"frequency_cm-1": 250, "symmetry": "Bg", "relative_intensity": null, "raman_active": true, "kinetic_energy": "F 99%"}, {"frequency_cm-1": 252, "symmetry": "Ag", "relative_intensity": null, "raman_active": true, "kinetic_energy": "F 99%"}, {"frequency_cm-1": 283, "symmetry": "Ag", "relative_intensity": null, "raman_active": true, "kinetic_energy": "F 95%"}, {"frequency_cm-1": 284, "symmetry": "Au (∥ b)", "relative_intensity": 0, "raman_active": false, "kinetic_energy": "F 94%"}, {"frequency_cm-1": 284, "symmetry": "Bg", "relative_intensity": null, "raman_active": true, "kinetic_energy": "F 91%"}, {"frequency_cm-1": 291, "symmetry": "Bu (⊥ b)", "relative_intensity": 2, "raman_active": false, "kinetic_energy": "F 84%"}, {"frequency_cm-1": 310, "symmetry": "Bg", "relative_intensity": null, "raman_active": true, "kinetic_energy": "F 90%"}, {"frequency_cm-1": 314, "symmetry": "Ag", "relative_intensity": null, "raman_active": true, "kinetic_energy": "F 80%, Ag 20%"}, {"frequency_cm-1": 324, "symmetry": "Ag", "relative_intensity": null, "raman_active": true, "kinetic_energy": "F 96%"}, {"frequency_cm-1": 325, "symmetry": "Bu (⊥ b)", "relative_intensity": 10, "raman_active": false, "kinetic_energy": "F 63%, Cu 23%"}, {"frequency_cm-1": 328, "symmetry": "Au (∥ b)", "relative_intensity": 10, "raman_active": false, "kinetic_energy": "F 66%, Cu 18%, Ag 15%"}, {"frequency_cm-1": 337, "symmetry": "Bu (⊥ b)", "relative_intensity": 41, "raman_active": false, "kinetic_energy": "F 63%, Ag 19%, Cu 19%"}, {"frequency_cm-1": 343, "symmetry": "Au (∥ b)", "relative_intensity": 11, "raman_active": false, "kinetic_energy": "F 84%"}, {"frequency_cm-1": 377, "symmetry": "Bg", "relative_intensity": null, "raman_active": true, "kinetic_energy": "F 83%, Ag 17%"}, {"frequency_cm-1": 378, "symmetry": "Au (∥ b)", "relative_intensity": 10, "raman_active": false, "kinetic_energy": "F 73%"}, {"frequency_cm-1": 404, "symmetry": "Ag", "relative_intensity": null, "raman_active": true, "kinetic_energy": "F 85%, Ag 15%"}, {"frequency_cm-1": 425, "symmetry": "Bu (⊥ b)", "relative_intensity": 92, "raman_active": false, "kinetic_energy": "F 86%"}, {"frequency_cm-1": 449, "symmetry": "Bu (⊥ b)", "relative_intensity": 26, "raman_active": false, "kinetic_energy": "F 78%, Cu 19%", "motion": "stretches Cu–F"}, {"frequency_cm-1": 452, "symmetry": "Au (∥ b)", "relative_intensity": 100, "raman_active": false, "kinetic_energy": "F 79%, Cu 17%", "motion": "stretches Cu–F"}, {"frequency_cm-1": 452, "symmetry": "Bg", "relative_intensity": null, "raman_active": true, "kinetic_energy": "F 88%"}, {"frequency_cm-1": 478, "symmetry": "Bu (⊥ b)", "relative_intensity": 37, "raman_active": false, "kinetic_energy": "F 86%", "motion": "stretches Cu–F"}, {"frequency_cm-1": 488, "symmetry": "Ag", "relative_intensity": null, "raman_active": true, "kinetic_energy": "F 97%", "motion": "stretches Cu–F"}, {"frequency_cm-1": 493, "symmetry": "Au (∥ b)", "relative_intensity": 2, "raman_active": false, "kinetic_energy": "F 78%, Cu 20%", "motion": "stretches Cu–F"}, {"frequency_cm-1": 494, "symmetry": "Bg", "relative_intensity": null, "raman_active": true, "kinetic_energy": "F 97%", "motion": "stretches Cu–F"}]}, "ground_state": {"method": "r²SCAN", "program": "dft", "energy_above_hull_meV_per_atom": 19, "magnetic_order": "antiferromagnetic"}, "notes_on_the_results": {"notes": ["In r²SCAN the gap is under 0.3 eV, so the crystal was relaxed again in PBEsol+U, with a U of 5 eV on Ag and 7 eV on Cu. These results are for that crystal, and the structure that is given is the one from which it began. The new cell is 0.6% larger, and its gap on the k-mesh is 1.27 eV.", "The second strongest line, at 425 cm⁻¹, is 92% as strong as the strongest, so a small error could make them change places.", "The Born charges, as means over directions and each element's atoms, are 2.25 for Ag, 2.33 for Cu and −1.14 for F. A line's dipole needn't follow from the mean Born charges, since their principal values run from 1.56 to 2.77 for Ag, from 1.75 to 2.71 for Cu and from −2.08 to −0.46 for F.", "The remaining notes are on the crystal's structure and ground state.", "The crystal's relaxation began in space group P4_2/mnm with 18 atoms in the primitive cell, and didn't keep that symmetry.", "Against the structure on which the magnetic orders were first compared, the lowest one's relaxation strains the crystal by up to 6.4% and shifts atoms by up to 0.21 Å.", "Without a U, the gap in r²SCAN of a compound with moments on an open d shell can be several times too narrow."]}, "run_times": {"this_property": ["PBEsol+U single point, 2 runs (36 atoms, 24 k-points, spin-polarised): 31 to 34 s each on 4 vCPUs (AMD EPYC).", "PBEsol+U search for the lowest filling of the orbitals (36 atoms, 9 k-points, spin-polarised, light settings): 1.9 min on 4 vCPUs (AMD EPYC).", "PBEsol+U relaxation, 3 runs (36 atoms, spin-polarised): from 23 s (24 k-points, 7 steps) to 33 s (80 k-points, 2 steps) on 16 vCPUs (AMD EPYC), summing to 87 s.", "PBEsol+U single point with band energies, 2 runs (36 atoms, 80 k-points, spin-polarised): 38 s (bands at 37 k-points) and 56 s (bands at 73 k-points) on 16 vCPUs (AMD EPYC).", "PBEsol+U DFPT Γ-point phonons, permittivity and Born charges with their ground state (36 atoms, 48 k-points, further k-points of its own for the field's response, spin-polarised): 11 min on 16 vCPUs (AMD EPYC).", "Together these used 3.9 vCPU-hours."]}}